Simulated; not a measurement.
{"formula": "La2Ir2Zn", "space_group": "C2/c", "property": "orbital make-up of the electronic states", "method": {"name": "r²SCAN, with Löwdin's projections of the states", "program": "our DFT code", "known_error": "In our tests on 61 crystals, our DFT code and VASP agreed within 0.05 eV on a centre and 1 point on a share nine times in ten, but another choice of orbitals often changes a share by 10 to 60% of itself, and typically moves a centre by 0.1 eV, or by 0.3 for an early metal's d and 0.7 for a metal's p."}, "notes": ["Our DFT code projects the states on free atoms' orbitals, made orthogonal by Löwdin's method, and our own script averages over energy, so counts and shares are approximate.", "A shell's centre is the mean energy of the middle 80% of its filled states, over all its element's atoms, and its marks are the means around their 10% and 90% points. Its count includes its share of the bonds, so a formally empty shell has one too.", "In our tests against measurement (in arXiv:1505.05245 and arXiv:2007.11150), r²SCAN put the d states of Zn and Cd 1.6 to 3.2 eV too high.", "Energies are from the Fermi level, and states are counted down to −12 eV, or −17 for La 5d and Zn 3d. A shell may have gaps between its marks, so its centre is a mean and needn't be a level. Weight in a distant band can pull a mark far out, and the centre too.", "Densities of states are of both spins, and are converged to about 5%, except beside narrow peaks and in dips. Those at the Fermi level are averaged over about 0.1 eV, so beside a steep edge they take in its tail.", "The rest of the states lies in shells that aren't named, such as most elements' outer s, or in no orbital, as between the atoms. Most metals' empty p shells aren't projected on, so their neighbours' counts and shares take in part of that weight.", "The d shell of La is wide enough to take in part of the neighbours' states, so its weight in the filled states and at the Fermi level can be too high.", "The f shell of La is empty in the free atom, so its count is mixed in from other states, and its weight in the filled states and at the Fermi level depends much on the projection.", "These states are calculated without spin–orbit coupling, which would split Ir 5d."], "structure": {"cell": {"a": 10.095, "b": 5.631, "c": 8.184, "beta": 107.34}, "sites": [["La", "8f", 0.1461, 0.1513, 0.1478], ["Ir", "8f", 0.1347, 0.3495, 0.5221], ["Zn", "4e", 0, 0.6202, 0.25]], "relaxed_in": "r²SCAN", "starting_structure": "a calculated one from the Open Quantum Materials Database"}, "values": {"filled_shells": {"La 5d": {"electrons_per_atom": 2.3, "centre_eV": -2.7, "lower_mark_eV": -5.2, "upper_mark_eV": -0.5}, "La 4f": {"electrons_per_atom": 0.2, "centre_eV": -2.11, "lower_mark_eV": -3.7, "upper_mark_eV": -0.5}, "Ir 5d": {"electrons_per_atom": 8.1, "centre_eV": -2.58, "lower_mark_eV": -4.0, "upper_mark_eV": -1.3}, "Zn 3d": {"electrons_per_atom": 9.9, "centre_eV": -7.19, "lower_mark_eV": -7.3, "upper_mark_eV": -7.0}}, "states_at_the_fermi_level_per_eV_per_atom": 0.38, "mean_states_per_eV_per_atom_in_ranges_from_the_fermi_level": {"−1.5 to 0 eV": 0.61, "−0.3 to 0 eV": 0.51, "0 to 0.3 eV": 0.54, "0 to 1.5 eV": 0.75}, "shares_at_the_fermi_level_percent": {"La 5d": 44, "Ir 5d": 24, "La 4f": 5, "the rest": 27}, "states_at_the_fermi_level_per_eV_per_atom_of_its_element": {"La 5d": 0.42, "La 4f": 0.045, "Ir 5d": 0.23, "Zn 3d": 0.008}}, "ground_state": {"method": "r²SCAN", "program": "our DFT code", "energy_above_hull_meV_per_atom": 0, "magnetic_order": "none"}, "notes_on_the_results": {"notes": ["Within 1.5 eV of the Fermi level the density of states, per eV and atom and averaged over about 0.1 eV, is highest (1.12) at the lower end of that range. Within 1.5 eV of the Fermi level it is lowest (0.37) at −0.55 eV."]}, "run_times": {"this_property": ["Our DFT code, r²SCAN single point with density of states (10 atoms, 320 k-points, 1,764-point k-mesh for the density of states): 50 s on 16 vCPUs (AMD EPYC)."]}}